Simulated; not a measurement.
{"formula": "Cs4ZrO4", "space_group": "P2_1/c", "property": "effective masses", "method": {"name": "r²SCAN+rVV10 without spin–orbit coupling or phonons, as the bare bands' conductivity masses, averaged over each edge's carriers at 300 K", "program": "The DFT code and BoltzTraP2 26.3.1", "known_error": "We have no test on bands as narrow as its holes', whose masses depend strongly on the functional, and whose real carriers often hop as small polarons, while in our tests the electrons' masses of 12 semiconductors were 8% off HSE06's."}, "notes": ["A carrier's mass is the harmonic mean over directions.", "The distance to the next band is the least at one k-point, among the states within 0.1 eV of the edge.", "Coordinates of k are in the reciprocal axes of the conventional cell.", "The remaining notes are on the crystal's structure and ground state.", "The gap in r²SCAN+rVV10 is typically 20 to 30% too narrow, by our tests."], "caution": "Some of these results are doubtful; see the notes after them.", "structure": {"cell": {"a": 7.136, "b": 19.709, "c": 7.097, "beta": 112.64}, "sites": [["Cs", "4e", 0.1524, 0.0836, 0.2222], ["Cs", "4e", 0.2, 0.2173, 0.674], ["Cs", "4e", 0.2821, 0.0162, 0.7525], ["Cs", "4e", 0.3238, 0.6877, 0.3296], ["Zr", "4e", 0.2459, 0.6226, 0.8056], ["O", "4e", 0.0776, 0.6913, 0.6115], ["O", "4e", 0.0904, 0.595, 0.9724], ["O", "4e", 0.2872, 0.5481, 0.6387], ["O", "4e", 0.5018, 0.6661, 0.9875]], "relaxed_in": "r²SCAN+rVV10", "starting_structure": "a measured one from the Crystallography Open Database"}, "values": {"electron_mass_mₑ": 0.49, "electron_masses_by_direction_mₑ": {"along b": 0.45, "at 3° from [101]": 0.48, "at 3° from [10−1]": 0.56}, "electron_density_of_states_mass_mₑ": 0.49, "effective_density_of_conduction_states_at_300_K_per_cm3": 8.5e+18, "conduction_bottom_at": "Γ", "distance_to_the_next_conduction_band_eV": 0.28, "hole_mass_mₑ": 8.8, "hole_masses_by_direction_mₑ": {"at 3° from [10−1]": 5.4, "at 3° from [101]": 9.4, "along b": 20}, "hole_density_of_states_mass_mₑ": 13, "effective_density_of_valence_states_at_300_K_per_cm3": 1.2e+21, "valence_top_at": "near k = (0.17, 0.08, 0.11)", "distance_to_the_next_valence_band_eV": 0.0}, "ground_state": {"method": "r²SCAN+rVV10", "program": "dft", "energy_above_hull_meV_per_atom": 0, "magnetic_order": "none"}, "notes_on_the_results": {"notes": ["HSE06 puts the valence top at zone-boundary point k = (0, 0, 0.5), so the holes' masses may differ from these."]}, "run_times": {"this_property": ["r²SCAN+rVV10 single point with band energies, 7 runs (36 atoms, 12 k-points): from 12 s (bands at 1 k-point) to 2.1 min (bands at 320 k-points) on 16 vCPUs (AMD EPYC), summing to 7.6 min.", "BoltzTraP2, band interpolation and Boltzmann transport (36 atoms, 24 bands, 516 irreducible k-points): 15 s on 4 vCPUs (AMD EPYC).", "Together these used 2.0 vCPU-hours."]}}